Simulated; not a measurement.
{"formula": "TaB2", "space_group": "P6/mmm", "property": "relaxed structure and ground state", "method": {"name": "PBE", "program": "dft", "in_general": "The crystal is relaxed with density functional theory in a plane-wave PAW code, using PBE, a GGA functional, with spin. DFT starts from a learned potential's guess (PET-MAD or PET-OMat) where that lies near the starting structure, and from the starting structure too where the guess goes far. A few collinear magnetic orders are tried wherever a moment survives, and the relaxation keeps the starting symmetry unless such an order lowers it. All this is at 0 K, for perfectly ordered crystals, without zero-point energy, spin–orbit coupling, a Hubbard U or long-range dispersion forces."}, "values": {"volume_Å3_per_atom": 9.22, "density_g_per_cm3": 12.16, "formation_energy_eV_per_atom": -0.653, "band_gap_eV": 0.0, "magnetic_order": "none"}, "structure": {"cell": {"a": 3.1, "c": 3.323}, "sites": [["Ta", "1a", 0, 0, 0], ["B", "2d", "1/3", "2/3", 0.5]], "relaxed_in": "PBE", "starting_structure": "a measured one from the Crystallography Open Database", "before_relaxation": {"space_group": "P6/mmm", "cell": {"a": 3.098, "c": 3.24}, "sites": [["Ta", "1a", 0, 0, 0], ["B", "2d", "1/3", "2/3", 0.5]]}}, "measured": ["Measured at an unlisted temperature: a = 3.098 Å and c = 3.240 Å (Rieger et al., Monatshefte für Chemie - Chemical Monthly, 1965; COD 1510838). The relaxed volume is 2.7% larger."], "notes_on_the_results": {"notes": ["Relaxed TaB₂: space group P6/mmm, 3 atoms in the primitive cell, 9.22 Å³ per atom, 12.16 g/cm³", "Neighbours: Ta has 12 B at 2.44 Å and 8 Ta (6 at 3.10 and 2 at 3.32 Å). B has 3 B at 1.79 Å and 6 Ta at 2.44 Å.", "Formation energy: −0.653 eV per atom, from bcc Ta (space group Im-3m) and α-rhombohedral B (space group R-3m).", "Magnetism: no moments. No lower state came from starting with parallel spins.", "Band gap (PBE): none, so it is a metal. The density of states at the Fermi level, averaged over about 0.1 eV, is 0.33 per eV per atom."]}, "run_times": {"this_calculation": ["PBE single point, 4 runs (3 atoms): from 1 s (448 k-points, spin-polarised) to 2 s (11×11×11 k-mesh, spin-polarised, light settings) on 4 vCPUs (AMD EPYC), summing to 5 s.", "PBE relaxation, 2 runs (3 atoms, 5 steps): 3 s (1,584 k-points) and 9 s (8,820 k-points) on 4 vCPUs (AMD EPYC).", "PBE single point with band energies (3 atoms, 2,028 k-points, bands at 540 k-points): 2 s on 4 vCPUs (AMD EPYC).", "Together these used 76 vCPU-seconds."]}}